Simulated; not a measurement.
{"formula": "Ba2AuAs3", "space_group": "Fmmm", "property": "orbital make-up of the electronic states", "method": {"name": "r²SCAN+rVV10, with Löwdin's projections of the states", "program": "our DFT code", "known_error": "In our tests on 61 crystals, our DFT code and VASP agreed within 0.05 eV on a centre and 1 point on a share nine times in ten, but another choice of orbitals often changes a share by 10 to 60% of itself, and typically moves a centre by 0.1 eV, or by 0.3 for an early metal's d and 0.7 for a metal's p."}, "notes": ["Our DFT code projects the states on free atoms' orbitals, made orthogonal by Löwdin's method, and our own script averages over energy, so counts and shares are approximate.", "A shell's centre is the mean energy of the middle 80% of its filled states, over all its element's atoms, and its marks are the means around their 10% and 90% points. Its count includes its share of the bonds, so a formally empty shell has one too.", "Energies are from the Fermi level, and states are counted down to −12 eV, or −17 for Ba 5p, As 4s and As 4p. A shell may have gaps between its marks, so its centre is a mean and needn't be a level. Weight in a distant band can pull a mark far out, and the centre too.", "Densities of states are of both spins, and are converged to about 5%, except beside narrow peaks and in dips. Those at the Fermi level are averaged over about 0.1 eV, so beside a steep edge they take in its tail.", "The rest of the states lies in shells that aren't named, such as most elements' outer s, or in no orbital, as between the atoms. Most metals' empty p shells aren't projected on, so their neighbours' counts and shares take in part of that weight.", "The empty d shell of Ba is projected on for the shares, and not for the counts.", "The d shell of Ba is wide enough to take in part of the neighbours' states, so its weight at the Fermi level can be too high.", "These states are calculated without spin–orbit coupling, which would split Au 5d and Ba 5p."], "values": {"filled_shells": {"Ba 5p": {"electrons_per_atom": 6.0, "centre_eV": -13.63, "lower_mark_eV": -14.0, "upper_mark_eV": -12.8}, "Au 5d": {"electrons_per_atom": 9.6, "centre_eV": -5.0, "lower_mark_eV": -5.8, "upper_mark_eV": -3.5}, "As 4s": {"electrons_per_atom": 1.8, "centre_eV": -10.71, "lower_mark_eV": -13.0, "upper_mark_eV": -5.8}, "As 4p": {"electrons_per_atom": 4.1, "centre_eV": -2.77, "lower_mark_eV": -6.8, "upper_mark_eV": -0.7}}, "states_at_the_fermi_level_per_eV_per_atom": 0.32, "mean_states_per_eV_per_atom_in_ranges_from_the_fermi_level": {"−1.5 to 0 eV": 0.47, "−0.3 to 0 eV": 0.35, "0 to 0.3 eV": 0.34, "0 to 1.5 eV": 0.37}, "shares_at_the_fermi_level_percent": {"As 4p": 64, "Ba 5d": 17, "As 4s": 8, "Au 5d": 3, "the rest": 8}, "states_at_the_fermi_level_per_eV_per_atom_of_its_element": {"Ba 5d": 0.16, "Au 5d": 0.06, "As 4s": 0.049, "As 4p": 0.41}}, "structure": {"cell": {"a": 9.238, "b": 9.597, "c": 15.166}, "sites": [["Ba", "8f", 0.25, 0.25, 0.25], ["Ba", "8g", 0.2357, 0, 0], ["Au", "8i", 0, 0, 0.3269], ["As", "8i", 0, 0, 0.1624], ["As", "16m", 0, 0.224, 0.4176]], "relaxed_in": "r²SCAN+rVV10", "starting_structure": "a calculated one from the Alexandria database"}, "ground_state": {"method": "r²SCAN+rVV10", "program": "our DFT code", "energy_above_hull_meV_per_atom": 79, "magnetic_order": "none"}, "notes_on_the_results": {"notes": ["Within 1.5 eV of the Fermi level the density of states, per eV and atom and averaged over about 0.1 eV, is highest (0.65) at −1.10 eV. It stays above half of that from −2.58 to −0.12 eV, which reaches beyond those 1.5 eV. Within 1.5 eV of the Fermi level it is lowest (0.12) at +0.50 eV."]}, "run_times": {"this_property": ["Our DFT code, r²SCAN+rVV10 single point with density of states, 2 runs (12 atoms, 6×6×6 k-mesh, 11×11×11 k-mesh for the density of states): 36 s to 1.7 min each on 16 vCPUs.", "Of these, the runs added for the analysis of the shells (methods run: r²SCAN+rVV10) used 9.6 vCPU-minutes.", "Of these, the runs added for the analysis of the Fermi level (methods run: r²SCAN+rVV10) used 27 vCPU-minutes.", "A calculation may also rest on runs that weren't added for it."]}}